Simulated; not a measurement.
{"formula": "NaFeF6", "space_group": "P4_2nm", "property": "magnetic ground state among collinear orders", "method": {"name": "r²SCAN+U (U = 2.5 eV on Fe)", "program": "dft", "known_error": "On oxides and halides with a U in our tests, it told rightly whether a magnet has a net moment or is an antiferromagnet in 158 of 184, missed measured ordered moments by 0.3 μB on average, and gave an order to 10 of 11 that really have none. Its competing phases and elements may have used any of our builds. Put on one zero, their energies agreed within 0.13 meV per atom in nine of ten, but about one magnetic run in fifty ended in another state."}, "notes": ["The moments are spins alone, and a site's is that within a sphere whose radius is about 0.4 of its atom's shortest bond.", "A label such as F2 counts that element's sites, in the structure's order.", "In our tests on five chlorides and bromides, the gap in r²SCAN with a U was up to 1.5 eV too narrow. We have tested no fluoride, whose gap may be several eV too narrow."], "caution": "Some of these results are doubtful; see the notes after them.", "values": {"magnetic_order": "ferromagnetic", "kind_of_order_is_decided_in_this_method": false, "net_moment_μB_per_formula_unit": 3.0, "magnetisation_T": 0.3, "site_moments_μB": {"Fe": 2.51, "F2": 0.04, "F3": 0.03}, "list_of_orders": [{"order": "spins opposed in all of the Fe–Fe pairs at 5.03 Å and half at 5.78 Å", "energy_meV_per_magnetic_atom": -0.1}, {"order": "parallel spins", "energy_meV_per_magnetic_atom": 0}, {"order": "spins opposed in half of the Fe–Fe pairs at 5.03 Å and half at 5.78 Å", "energy_meV_per_magnetic_atom": 0.1}, {"order": "spins opposed in none of the Fe–Fe pairs at 5.03 Å and half at 5.78 Å", "energy_meV_per_magnetic_atom": 0.3}]}, "structure": {"cell": {"a": 5.028, "c": 9.12}, "sites": [["Na", "2a", 0, 0, 0], ["Fe", "2a", 0, 0, 0.3563], ["F", "4c", 0.1725, 0.1725, 0.2185], ["F", "4c", 0.1751, 0.1751, 0.492], ["F", "4c", 0.2536, 0.2536, 0.8548]], "relaxed_in": "r²SCAN+U (U = 2.5 eV on Fe)", "starting_structure": "a calculated one, made by putting other elements into a structure from the Materials Project or the Crystallography Open Database and relaxing it with the learned potential PET-OMat"}, "ground_state": {"method": "r²SCAN+U", "program": "dft", "energy_above_hull_meV_per_atom": 13}, "notes_on_the_results": {"notes": ["By their coarse meshes of k-points, the list's energies can be several meV off.", "The lowest orders that were compared lie within 1 meV per magnetic atom of each other, so in this method the crystal would order only below about 10 K, if at all, unless other pairs of spins couple more strongly.", "The crystal lies 13 meV per atom above another structure of this formula, one from OQMD in space group R-3.", "The magnetic order is undecided, since the lowest states are too close to rank with confidence. One of them has opposed spins and no net moment, and the values are for another.", "No state is clearly lower than this one, of those found from 13 collinear starts. The list's distances and energies, per Fe, are from rougher runs with fewer k-points, on the structure relaxed from parallel spins. With the full k-points, and relaxed only where that promised a gain, the best other state lies 0.1 meV per Fe lower. That is so slight that parallel spins are shown by convention. The gap depends on the order: in r²SCAN+U and on the same k-points, another state, with opposed spins and no net moment, has a gap that is 0.10 eV wider. The list leaves out further states, from +0.7 up."]}}